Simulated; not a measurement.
{"material": "amorphous SiO₂/largely crystalline HfO₂ with an oxide layer of 75% Ge and 25% Be", "family": "dipole layers between amorphous silica and largely crystalline hafnia", "design": {"dopant": "Ge", "codopant": "Be", "share": 25}, "added_cations_1e14_per_cm2": {"Be": 1.81, "Ge": 5.44}, "method": "Learned potentials made this structure. NEP89 quenched the two films, and PET-MAD relaxed them, and then, with every mass set to 25 u, melted the middle of the stack at 5000 K, held it at 3200 K for 4.5 ps, cooled it to 1400 K in 9 ps and then to 100 K, and relaxed it. r²SCAN at 500 eV (PAW, Γ point, dipole correction) then relaxed it for up to 12 steps, towards 0.12 eV/Å. Atoms tagged 0 stayed where the potentials put them, and those tagged 2 moved as one body. The undoped stacks' and crystalline oxides' values were calculated beforehand in the DFT code, with the same PAW files. A threshold shift is the vacuum step of a blank, which is the same stack with a layer of HfO₂, less this stack's.", "check_against_measurements": "This method missed its check: for six elements, differences between mean shifts were 0.32 V off, where 0.25 was allowed and predicting no change gives 0.44. That supports a large change's direction, and not its size. The other quantities are unchecked. No measured shift was compared for Be. No measured shift was compared for Ge.", "limits": "There is no silicon channel, gate metal or fixed charge, and the layer was put at the interface by hand. The potentials have no explicit long-range electrostatics. PET-MAD's energies favour large dipoles more than r²SCAN's do, so it probably exaggerates differences between layers. The slab's free faces can set its gap. The melt's height is fixed by an assumed volume for each oxide, which the added thickness mostly repeats.", "note": "This is one small glass. Its step scatters from glass to glass by 0.6 to 1.2 V, depending on the layer, so only the mean of many is a prediction. A state's shares are as the DFT code divides it among the atoms, and another division would give other shares.", "zero_of_the_shifts": "The blank only adds HfO₂ to HfO₂, which should shift nothing, yet its vacuum step lies 0.26 ± 0.05 V from that of the stack with no layer, for an unknown cause. So the zero of these shifts is unsure by about that much, and those from the blank were mostly more negative than the measured ones. This layer's mean shift is negative from the blank and positive from the stack with no layer, so the calculation doesn't show which way it moves a threshold.", "threshold_shift_of_all_cells_V": {"mean": -0.013, "standard_error": 0.083, "cells": 125, "mean_from_the_stack_with_no_layer": 0.26}, "r2SCAN": {"vacuum_step_hafnia_less_silica_eV": -1.123, "slab_gap_eV": 4.37, "highest_filled_state_shares": {"O": 0.95, "Si": 0.0, "Hf": 0.05, "Ge": 0.0, "Be": 0.0}, "lowest_empty_state_shares": {"O": 0.58, "Si": 0.03, "Hf": 0.21, "Ge": 0.18, "Be": 0.01}, "threshold_shift_V": -0.461, "largest_force_left_eV_per_angstrom": 0.05, "dopants": {"Be": {"effective_coordination_number": 3.88, "oxygen_bond_angstrom": 1.647, "share_of_its_oxygens_on_Si": 0.0, "share_of_its_oxygens_on_Hf": 1.0}, "Ge": {"effective_coordination_number": 4.56, "oxygen_bond_angstrom": 1.797, "share_of_its_oxygens_on_Si": 0.2, "share_of_its_oxygens_on_Hf": 0.76}}, "Si_O_Si_bridges": 45, "oxygens_on_one_Si": 6, "O_O_bonds": 0}, "structure_from_the_learned_potentials": {"cell_angstrom": [10.5, 10.5, 29.0], "elements": "O O Si O O O O Si O O O Si O O O Si O Si Si O O O O O O O Si O Si Si O O O Si O O Si O Si O Si O O O O Si O O Si O Si O O O O Si O O Si O O Si Si O O Si Si O Si Si O O O Hf O Hf O Hf Hf Hf Hf Hf O O O O O Hf O O O O O O O Hf O Hf O Hf O Hf O O Hf O Hf O Hf O O O Hf O O O O Hf O O O O O Hf O Hf Hf O O O Hf O Hf O O O O Hf O Hf O O O O O O Ge Be O Ge O Ge O O Ge O O O O Be O O Ge Ge O O", "tags": "0111011001111001111101001101100101010000011001100000110001111011000011011112221212222212111212112221222111221211112221221212112112111111222221211111111111111111111111", "positions_angstrom": [[8.967, 6.445, 8.418], [7.902, 0.937, 12.996], [0.355, 3.032, 13.587], [5.035, 6.518, 10.144], [9.405, 0.626, 8.304], [8.214, 6.034, 12.58], [9.332, 4.859, 10.567], [9.169, 3.607, 6.549], [5.308, 5.463, 5.59], [6.434, 2.659, 14.019], [7.949, 8.732, 12.815], [7.436, 7.365, 12.092], [3.342, 7.623, 11.78], [7.286, 8.563, 8.182], [1.901, 3.538, 7.831], [1.479, 1.855, 10.999], [9.077, 10.387, 11.058], [2.006, 4.326, 9.208], [9.913, 10.372, 9.662], [2.749, 9.429, 9.874], [4.008, 9.13, 7.671], [3.582, 4.699, 9.365], [6.119, 5.39, 8.023], [0.86, 5.498, 9.091], [4.487, 9.995, 11.618], [5.699, 2.93, 18.57], [3.455, 10.267, 8.666], [7.526, 3.467, 11.781], [3.085, 9.166, 11.445], [6.698, 5.622, 6.471], [3.082, 10.198, 5.509], [0.741, 0.724, 10.09], [2.336, 0.606, 7.842], [8.777, 10.124, 12.619], [7.866, 4.524, 6.124], [0.708, 1.949, 12.415], [9.377, 0.523, 6.677], [7.292, 7.122, 6.115], [1.704, 3.716, 6.228], [3.676, 7.601, 5.375], [1.979, 0.696, 6.247], [1.852, 9.639, 12.383], [5.87, 7.105, 12.462], [3.804, 6.419, 7.555], [4.608, 0.813, 9.189], [3.084, 4.494, 13.651], [5.748, 1.733, 11.55], [8.884, 2.026, 6.225], [8.414, 7.812, 9.092], [9.402, 3.874, 8.134], [4.685, 5.792, 8.746], [0.396, 0.261, 6.1], [1.458, 3.343, 10.362], [0.036, 2.217, 14.951], [2.661, 4.949, 5.665], [9.754, 5.168, 9.039], [0.123, 4.007, 5.867], [9.556, 3.909, 13.177], [6.937, 2.177, 12.554], [3.896, 5.23, 12.426], [7.715, 7.536, 10.512], [7.172, 8.71, 6.548], [8.681, 4.589, 12.013], [3.068, 1.58, 11.17], [8.358, 9.813, 6.179], [4.127, 9.036, 6.054], [3.829, 6.07, 5.972], [2.122, 2.226, 5.672], [4.54, 6.558, 11.705], [4.529, 0.952, 10.869], [5.762, 9.239, 5.882], [9.756, 8.78, 9.26], [0.404, 4.597, 20.101], [3.804, 3.421, 17.923], [7.664, 1.997, 19.386], [3.871, 9.561, 22.09], [0.37, 5.68, 23.57], [2.118, 1.724, 23.193], [5.829, 6.373, 16.357], [7.367, 4.317, 22.1], [5.554, 5.94, 19.459], [2.12, 6.976, 23.198], [9.11, 5.727, 21.618], [7.372, 8.125, 23.625], [9.107, 0.476, 21.607], [0.369, 8.122, 23.621], [3.672, 7.076, 19.701], [0.369, 4.314, 22.095], [7.408, 9.965, 19.91], [1.847, 4.042, 18.204], [3.613, 1.715, 19.174], [5.622, 8.446, 21.809], [3.229, 5.385, 15.025], [2.118, 5.726, 21.615], [9.064, 7.583, 18.036], [5.291, 9.52, 16.096], [7.367, 2.872, 23.623], [7.369, 9.563, 22.09], [9.116, 3.2, 21.806], [9.196, 0.731, 19.518], [9.118, 8.446, 21.806], [0.368, 9.562, 22.092], [7.364, 0.43, 23.564], [0.466, 6.922, 19.353], [9.063, 5.976, 19.465], [1.856, 0.111, 15.041], [9.115, 1.726, 23.192], [5.618, 3.2, 21.809], [1.932, 0.633, 19.469], [5.621, 5.729, 21.617], [6.109, 10.436, 17.722], [3.702, 2.983, 13.755], [10.375, 0.461, 15.998], [9.257, 4.187, 18.422], [3.871, 0.427, 23.563], [2.121, 3.197, 21.804], [0.37, 2.87, 23.616], [7.393, 8.657, 18.32], [5.616, 0.477, 21.605], [3.87, 8.121, 23.62], [7.266, 4.584, 20.01], [2.12, 8.447, 21.806], [0.324, 1.978, 19.406], [5.621, 6.976, 23.203], [2.114, 9.104, 18.995], [2.09, 5.692, 19.437], [5.617, 1.723, 23.193], [6.936, 5.424, 17.8], [3.902, 4.524, 19.937], [0.361, 0.429, 23.563], [5.708, 0.999, 19.428], [6.869, 8.193, 16.241], [0.406, 8.503, 17.975], [5.09, 3.296, 16.08], [3.598, 9.674, 17.116], [7.767, 2.906, 16.686], [7.366, 5.68, 23.58], [9.118, 6.977, 23.202], [3.866, 2.869, 23.623], [3.869, 4.313, 22.097], [2.116, 0.474, 21.61], [4.44, 5.416, 17.616], [3.869, 5.679, 23.572], [7.286, 7.175, 19.753], [4.971, 0.485, 14.818], [5.388, 7.86, 18.172], [3.79, 8.607, 18.759], [0.308, 3.561, 18.914], [0.128, 9.814, 19.913], [4.268, 2.051, 15.094], [1.771, 7.666, 14.257], [2.687, 6.985, 15.593], [1.504, 4.203, 13.522], [1.945, 7.084, 17.178], [7.49, 3.58, 18.416], [6.726, 5.252, 15.022], [3.18, 1.852, 16.472], [1.252, 0.481, 17.467], [9.13, 10.348, 17.663], [2.553, 0.347, 16.52], [4.354, 7.679, 15.54], [0.167, 8.979, 15.994], [6.76, 3.582, 15.463], [1.221, 9.324, 14.015], [10.027, 10.037, 13.726], [4.285, 9.863, 19.913]]}, "structure_after_r2SCAN": {"cell_angstrom": [10.5, 10.5, 29.0], "elements": "O O Si O O O O Si O O O Si O O O Si O Si Si O O O O O O O Si O Si Si O O O Si O O Si O Si O Si O O O O Si O O Si O Si O O O O Si O O Si O O Si Si O O Si Si O Si Si O O O Hf O Hf O Hf Hf Hf Hf Hf O O O O O Hf O O O O O O O Hf O Hf O Hf O Hf O O Hf O Hf O Hf O O O Hf O O O O Hf O O O O O Hf O Hf Hf O O O Hf O Hf O O O O Hf O Hf O O O O O O Ge Be O Ge O Ge O O Ge O O O O Be O O Ge Ge O O", "tags": "0111011001111001111101001101100101010000011001100000110001111011000011011112221212222212111212112221222111221211112221221212112112111111222221211111111111111111111111", "positions_angstrom": [[8.967, 6.445, 8.418], [7.783, 1.012, 12.968], [0.366, 3.283, 13.484], [5.026, 6.592, 10.1], [9.405, 0.626, 8.304], [8.1, 6.077, 12.517], [9.358, 4.937, 10.567], [9.169, 3.607, 6.549], [5.308, 5.463, 5.59], [6.394, 2.909, 13.83], [7.99, 8.793, 12.785], [7.405, 7.458, 12.06], [3.272, 7.692, 11.714], [7.286, 8.563, 8.182], [1.901, 3.538, 7.831], [1.443, 1.904, 10.994], [8.966, 10.495, 11.011], [2.009, 4.342, 9.198], [9.881, 10.397, 9.673], [2.703, 9.472, 9.859], [4.008, 9.13, 7.671], [3.588, 4.706, 9.37], [6.119, 5.39, 8.023], [0.86, 5.498, 9.091], [4.398, 10.055, 11.646], [5.812, 3.455, 18.312], [3.455, 10.267, 8.666], [7.544, 3.487, 11.6], [2.986, 9.238, 11.442], [6.698, 5.622, 6.471], [3.082, 10.198, 5.509], [0.694, 0.752, 10.128], [2.336, 0.606, 7.842], [8.717, 10.241, 12.581], [7.866, 4.524, 6.124], [0.696, 2.104, 12.411], [9.377, 0.523, 6.677], [7.292, 7.122, 6.115], [1.704, 3.716, 6.228], [3.676, 7.601, 5.375], [1.979, 0.696, 6.247], [1.725, 9.684, 12.341], [5.825, 7.32, 12.41], [3.804, 6.419, 7.555], [4.608, 0.813, 9.189], [3.024, 4.714, 13.547], [5.696, 1.801, 11.471], [8.884, 2.026, 6.225], [8.414, 7.812, 9.092], [9.402, 3.874, 8.134], [4.685, 5.792, 8.746], [0.396, 0.261, 6.1], [1.425, 3.374, 10.334], [0.125, 2.568, 14.916], [2.661, 4.949, 5.665], [9.754, 5.168, 9.039], [0.123, 4.007, 5.867], [9.47, 4.016, 13.142], [6.892, 2.269, 12.435], [3.938, 5.38, 12.378], [7.68, 7.577, 10.487], [7.172, 8.71, 6.548], [8.615, 4.657, 11.949], [3.025, 1.62, 11.133], [8.358, 9.813, 6.179], [4.127, 9.036, 6.054], [3.829, 6.07, 5.972], [2.122, 2.226, 5.672], [4.527, 6.707, 11.649], [4.478, 0.984, 10.853], [5.762, 9.239, 5.882], [9.742, 8.794, 9.304], [0.518, 5.094, 19.791], [3.892, 3.888, 17.658], [7.787, 2.505, 19.083], [3.983, 10.111, 21.792], [0.481, 6.23, 23.272], [2.23, 2.274, 22.895], [6.023, 6.804, 16.076], [7.478, 4.867, 21.802], [5.674, 6.436, 19.168], [2.231, 7.527, 22.9], [9.221, 6.277, 21.32], [7.483, 8.675, 23.327], [9.218, 1.026, 21.309], [0.48, 8.673, 23.323], [3.832, 7.556, 19.434], [0.48, 4.864, 21.797], [7.517, 10.491, 19.613], [1.954, 4.541, 17.899], [3.724, 2.211, 18.912], [5.733, 8.997, 21.511], [3.176, 5.535, 14.962], [2.23, 6.276, 21.317], [9.196, 8.077, 17.79], [5.344, 9.864, 15.875], [7.478, 3.422, 23.324], [7.48, 10.113, 21.792], [9.227, 3.751, 21.508], [9.308, 1.245, 19.223], [9.23, 8.997, 21.508], [0.479, 10.112, 21.794], [7.475, 0.98, 23.266], [0.559, 7.451, 19.189], [9.169, 6.472, 19.173], [1.872, 0.39, 14.82], [9.226, 2.276, 22.894], [5.729, 3.75, 21.511], [2.049, 1.116, 19.175], [5.732, 6.279, 21.318], [6.166, 10.923, 17.409], [3.557, 3.177, 13.597], [10.37, 0.775, 15.732], [9.383, 4.673, 18.119], [3.982, 0.977, 23.265], [2.232, 3.747, 21.505], [0.481, 3.42, 23.318], [7.521, 9.163, 18.035], [5.728, 1.027, 21.307], [3.981, 8.672, 23.322], [7.398, 5.099, 19.721], [2.231, 8.997, 21.508], [0.45, 2.466, 19.048], [5.732, 7.526, 22.905], [2.244, 9.568, 18.855], [2.195, 6.209, 19.122], [5.728, 2.273, 22.895], [7.119, 5.91, 17.516], [3.991, 5.032, 19.631], [0.472, 0.979, 23.265], [5.832, 1.504, 19.124], [7.0, 8.64, 15.943], [0.557, 8.967, 17.797], [5.086, 3.565, 15.847], [3.626, 10.011, 16.862], [7.832, 3.354, 16.417], [7.477, 6.23, 23.282], [9.229, 7.527, 22.904], [3.977, 3.419, 23.324], [3.981, 4.864, 21.799], [2.228, 1.024, 21.312], [4.615, 5.866, 17.311], [3.98, 6.229, 23.274], [7.387, 7.685, 19.461], [4.944, 0.772, 14.57], [5.511, 8.371, 17.86], [3.911, 9.089, 18.512], [0.427, 4.064, 18.594], [0.22, 10.325, 19.633], [4.216, 2.305, 14.915], [1.842, 7.815, 14.204], [2.809, 7.185, 15.508], [1.439, 4.505, 13.318], [2.097, 7.435, 17.107], [7.616, 4.086, 18.12], [6.664, 5.545, 14.744], [3.147, 2.157, 16.298], [1.252, 0.694, 17.237], [9.154, 10.779, 17.379], [2.545, 0.65, 16.276], [4.425, 7.956, 15.323], [0.261, 9.231, 15.752], [6.73, 3.892, 15.218], [1.178, 9.446, 14.04], [9.973, 10.283, 13.659], [4.435, 10.375, 19.618]]}, "run_times": ["melt and quench of 2 cells with the learned potential PET-MAD, 64 runs (166 atoms): 2,776 to 7,722 s each on 4 vCPUs (AMD EPYC, Intel Xeon).", "r²SCAN relaxation, 128 runs (166 atoms): 108 to 814 s each on 16 vCPUs (AMD EPYC, Intel Xeon).", "HSE06 single point, 4 runs (166 atoms): 473 to 689 s each on 16 vCPUs (AMD EPYC)."]}